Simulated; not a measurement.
{"formula": "Cu2O", "space_group": "Pn-3m", "property": "point defect", "of": {"defect": "Zn on Cu's site"}, "method": {"name": "DD-RSH-CAM supercell at one k-point, with the atoms relaxed from where r²SCAN left them after a search in PBEsol, and corrected for its size, with r²SCAN's changes of energy in a larger supercell of 120 atoms", "program": "VASP 6.6.1, with our DFT code for the band gap and the permittivities, and pydefect 0.10.1 for the correction", "known_error": "Seventeen donors' levels were 0.19 eV from measured ones on average, but the six deeper than 0.1 eV were 0.4 off and the worst 1.7; those tests had no larger supercell and no relaxation in the hybrid."}, "notes": ["Charges from +1 to −1 were calculated, in a supercell of 54 atoms whose images lie 9.5 Å apart. There, at one mean-value k-point, away from Γ, VASP relaxed eight defect structures with PBEsol, and then, with r²SCAN, the best at each charge that the defect held. A relaxation stops, often at its first step in the second functional, once it is predicted to gain under 4 meV more in the first or 8 meV in the second, and that gain is counted. One that runs out of steps may have up to 50 meV left. The size correction (after Kumagai and Oba) uses a static permittivity of 9.2.", "Only the nearest neighbours are listed, so longer bonds may be left out.", "The remaining notes are on the crystal's structure and ground state.", "r²SCAN binds monovalent Cu in oxides too weakly against divalent Cu and the metal, by about 0.1 eV for each Cu atom in our test against measurement. So it makes Cu₂O unstable against CuO and Cu, though the real one is stable.", "r²SCAN puts Cu's and Ag's filled d levels too high, so such a compound's gap is typically 0.8 to 1.5 eV too narrow, and can close."], "caution": "Some of these results are doubtful; see the notes after them.", "values": {"host_band_gap_eV": 2.36, "stable_charges": [1, 0], "transition_levels": [{"charges": "+1/0", "above_valence_band_eV": 1.43, "below_conduction_band_eV": 0.93}], "capture_of_a_carrier": {"charge_before": 0, "captures": "hole", "zero_phonon_line_eV": 1.43, "relaxation_energy_eV": 0.37, "mean_phonon_energy_meV": 47, "huang_rhys_factor": null, "classical_barrier_to_nonradiative_capture_eV": 0.75, "emission_peak_if_radiative_eV": 1.06, "emission_width_at_300_K_eV": 0.37}}, "structure": {"origin_choice": 2, "cell": {"a": 4.246}, "sites": [["Cu", "4b", 0, 0, 0], ["O", "2a", 0.25, 0.25, 0.25]], "relaxed_in": "r²SCAN", "starting_structure": "a measured one from the Crystallography Open Database"}, "ground_state": {"method": "r²SCAN", "program": "our DFT code", "energy_above_hull_meV_per_atom": 27, "magnetic_order": "none"}, "notes_on_the_results": {"notes": ["VASP then relaxed the perfect cell and three of the defect's structures in DD-RSH-CAM, on the same lattice. The perfect cell's atoms hardly moved. The valence-band top is the perfect cell's highest level, moved by r²SCAN's step from its k-point to the true top, and the gap of 2.4 eV is DD-RSH-CAM's by our DFT code. DD-RSH-CAM's share of exact exchange falls from 100% at short range to 12% at long range, which is the inverse of the crystal's electronic permittivity, and is half way between at 0.4 Å. In our tests DD-RSH-CAM gives Cu₂O its measured gap, but makes those of CuCl, CuBr and CuI 0.5 to 0.8 eV too wide.", "With r²SCAN, VASP also relaxed the states that are stable or nearly so in a larger supercell, of 120 atoms whose images lie 12.7 Å apart, and corrected them likewise. That changed their energies by +0.01 eV at +1, −0.01 eV at 0 and −0.11 eV at −1. DD-RSH-CAM wasn't run in that cell, and its energies at those charges are given the same changes. A still larger cell might move a level by up to as much again, either way.", "As the Fermi level rises through the gap, the defect's charge goes from +1 to 0. (+1/0) lies 1.43 eV above the valence-band top and 0.93 eV below the conduction-band bottom. No negative state was found to be stable in the gap (though the crossing (0/−1) lies only 0.20 eV inside the conduction band).", "Counting from the valence-band top, the study from r²SCAN's energies, in HSE06's gap of 2.0 eV, has (+1/0) at 1.29 eV; (0/−1) at 1.82 eV. That puts (+1/0) 0.74 eV and (0/−1) 0.21 eV below HSE06's conduction-band bottom. Not all of that study's levels are settled.", "At a charge of +1, it has 2 O at 1.84 Å, where Cu had 2 O at 1.84 Å. At a charge of 0, with one unpaired electron, it has 2 O at 1.96 Å, where Cu had 2 O at 1.84 Å, and lies 0.6 Å off the site.", "The defect's own relaxation in DD-RSH-CAM gained 0.02 eV at +1, 0.07 eV at 0 and 0.14 eV at −1.", "At a charge of 0 the defect can capture a hole from the valence-band top, which frees 1.43 eV. The atoms then move, by 6.0 amu^½ Å in mass-weighted distance, and give 0.37 eV to phonons, so the emission peaks at 1.06 eV. By the forces that set off that motion, the phonons' mean energy is 47 meV, and so the Huang–Rhys factor is 7.9. That makes the band 0.31 eV wide at half its height in the cold, and 0.37 eV at 300 K. The two states' parabolas cross 0.75 eV up, which is the classical barrier to capture without light. Any error in DD-RSH-CAM's gap passes into these energies. Stiff modes rule the phonons' mean energy, and far softer ones the atoms' motion, so that Huang–Rhys factor can't be trusted. This hybrid's light wasn't checked against measurement."]}, "run_times": {"this_property": ["Our DFT code, r²SCAN DFPT permittivity and Born charges with their ground state (6 atoms, 500 k-points, 500-point k-mesh for the density and further k-points of its own for the field's response): 26 s on 4 vCPUs (AMD EPYC).", "Our DFT code, RPA@r²SCAN dielectric matrix at one q-point with its ground state (6 atoms, 2×2×2 k-mesh, 687 empty bands, 150 eV screening cutoff): 6 s on 4 vCPUs (AMD EPYC).", "Our DFT code, DD-RSH-CAM single point (6 atoms, 256 k-points): 19 s on 16 vCPUs (AMD EPYC).", "Our DFT code, r²SCAN single point (6 atoms, 108 k-points): 4 s on 4 vCPUs (AMD EPYC).", "Our DFT code, HSE06 single point (6 atoms, 256 k-points): 11 s on 16 vCPUs (AMD EPYC).", "Our DFT code, r²SCAN single point with band energies (6 atoms, 256 k-points, bands at 4 k-points): 6 s on 4 vCPUs (AMD EPYC).", "Our DFT code, r²SCAN DFPT Γ-point phonons, permittivity and Born charges with their ground state (6 atoms, 500 k-points, 500-point k-mesh for the density and further k-points of its own for the field's response): 13 s on 16 vCPUs (AMD EPYC).", "pydefect, finite-size charge corrections, 13 runs: 2 s each on 4 vCPUs, summing to 26 s.", "Its runs, timed or not, include those on the perfect crystal, and the semilocal search for the defect's structures."]}}